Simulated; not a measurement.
{"formula": "Hf3Ni2Ir", "space_group": "Cmmm", "property": "Bader charges", "method": {"name": "r²SCAN, with Bader's analysis of the density", "program": "our DFT code", "known_error": "In our tests on over 100 crystals, our DFT code's and VASP's mean charges of an element differed by 0.01 e in the median, and by about 0.3 e at most, in perchlorates, where our DFT code's match a calculation with all the electrons."}, "notes": ["Sites are numbered by element in the order of the structure's list, and are given only where an element's atoms differ by 0.05 e or more.", "A Bader charge is not an oxidation state: in a salt it's usually smaller, and in an alloy it also counts how the atoms share the space.", "Our own script averages the atoms' charges, and gives any maximum of the density on a bond between two like atoms of a non-metal or metalloid to those atoms.", "Electrons between the atoms, as in an electride, count as an atom's unless the density has a maximum there.", "The values leave out spin–orbit coupling."], "values": {"mean_charges_e": {"Hf": 1.53, "Ni": -1.3, "Ir": -2.01}, "charges_of_unlike_sites_e": {"Hf1": 1.62, "Hf2": 1.49}, "mean_basin_volumes_Å3": {"Hf": 13.6, "Ni": 17.3, "Ir": 22.8}}, "structure": {"cell": {"a": 4.492, "b": 13.811, "c": 3.166}, "sites": [["Hf", "2a", 0, 0, 0], ["Hf", "4i", 0, 0.3275, 0], ["Ni", "4j", 0, 0.1522, 0.5], ["Ir", "2c", 0.5, 0, 0.5]], "relaxed_in": "r²SCAN", "starting_structure": "a calculated one from the Alexandria database"}, "ground_state": {"method": "r²SCAN", "program": "our DFT code", "energy_above_hull_meV_per_atom": 76, "magnetic_order": "none"}, "run_times": {"this_property": ["Our DFT code, r²SCAN single point with Bader charges (6 atoms, 936 k-points): 32 s on 4 vCPUs (AMD EPYC)."]}}